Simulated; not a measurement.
{"formula": "LaMo2O6", "space_group": "P2_1", "property": "orbital make-up of the electronic states", "method": {"name": "r²SCAN+U (U = 2.7 eV on Mo), with Löwdin's projections of the states", "program": "our DFT code", "known_error": "In our tests on eleven compounds of Cr to Ni, VASP's U, which acts on other orbitals than our DFT code's, gave the d states 1 to 9 points more of the valence edge, in one made the lowest empty state another band's, and moved the d states' centre up by up to 0.4 eV and the anion's p down by up to 0.6 in the five where those were compared, while another choice of orbitals often changes a share by 10 to 60% of itself."}, "notes": ["Our DFT code projects the states on free atoms' orbitals, made orthogonal by Löwdin's method, and our own script averages over energy, so counts and shares are approximate.", "A shell's centre is the mean energy of the middle 80% of its filled states, over all its element's atoms, and its marks are the means around their 10% and 90% points. Its count includes its share of the bonds, so a formally empty shell has one too.", "What a shell has below the lowest energy that is counted, as in the 2s bands of N, O and F, is left out, so its count can be short.", "Energies are from the valence-band top, and states are counted down to −12 eV. A shell may have gaps between its marks, so its centre is a mean and needn't be a level. Weight in a distant band can pull a mark far out, and the centre too.", "The U lowers the filled states of the shell that it acts on and raises the empty ones, so these figures depend on its size.", "The shares of the highest filled and the lowest empty state are means over any states that are degenerate with them. Those within 0.3 eV can differ, since a flatter band nearby can outweigh that state.", "The rest of the states lies in shells that aren't named, such as most elements' outer s, or in no orbital, as between the atoms. Most metals' empty p shells aren't projected on, so their neighbours' counts and shares take in part of that weight.", "The d shell of La is wide enough to take in part of the neighbours' states, so its weight in the filled states can be too high.", "The f shell of La is empty in the free atom, so its count is mixed in from other states, and its weight in the filled states depends much on the projection.", "The remaining notes are on the crystal's structure and ground state.", "The gap in r²SCAN+U may be too narrow, but a U on Mo or W can also open a gap in a crystal that is really a metal.", "r²SCAN+U can choose the wrong magnetic order, or give one to a crystal that really has none.", "With a U, an order of the d orbitals can distort a crystal far more than it really does."], "caution": "The crystal's structure or ground state is in some doubt; see the notes after the results.", "values": {"filled_shells": {"La 5d": {"electrons_per_atom": 1.0, "centre_eV": -4.31, "lower_mark_eV": -6.1, "upper_mark_eV": -1.9}, "La 4f": {"electrons_per_atom": 0.2, "centre_eV": -3.2, "lower_mark_eV": -5.2, "upper_mark_eV": -1.0}, "Mo 4d": {"electrons_per_atom": 3.6, "centre_eV": -4.24, "lower_mark_eV": -6.3, "upper_mark_eV": -0.3}, "O 2p": {"electrons_per_atom": 4.8, "centre_eV": -3.79, "lower_mark_eV": -5.9, "upper_mark_eV": -2.1}}, "shares_within_0.3_eV_of_the_valence_band_top_percent": {"Mo 4d": 54, "O 2p": 40, "La 5d": 2, "La 4f": 1, "the rest": 3}, "shares_within_0.3_eV_of_the_conduction_band_bottom_percent": {"Mo 4d": 66, "O 2p": 25, "La 5d": 3, "La 4f": 2, "the rest": 4}, "shares_of_the_highest_filled_state_percent": {"Mo 4d": 52, "O 2p": 42, "La 5d": 2, "La 4f": 1, "the rest": 3}, "shares_of_the_lowest_empty_state_percent": {"Mo 4d": 67, "O 2p": 25, "La 5d": 2, "La 4f": 2, "the rest": 3}}, "structure": {"cell": {"a": 5.104, "b": 9.435, "c": 5.221, "beta": 91.21}, "sites": [["La", "2a", 0.0082, 0, 0.2521], ["Mo", "2a", 0.4919, 0.3441, 0.2457], ["Mo", "2a", 0.4941, 0.6677, 0.254], ["O", "2a", 0.2774, 0.32, 0.9374], ["O", "2a", 0.283, 0.0019, 0.8629], ["O", "2a", 0.2833, 0.5149, 0.3884], ["O", "2a", 0.2835, 0.1922, 0.4489], ["O", "2a", 0.295, 0.8241, 0.419], ["O", "2a", 0.3056, 0.6807, 0.9415]], "relaxed_in": "r²SCAN+U (U = 2.7 eV on Mo)", "starting_structure": "a calculated one from the Alexandria database"}, "ground_state": {"method": "r²SCAN+U", "program": "our DFT code", "energy_above_hull_meV_per_atom": 71, "magnetic_order": "antiferromagnetic"}, "notes_on_the_results": {"notes": ["The remaining notes are on the crystal's structure and ground state.", "The crystal's relaxation began in space group P-31m with 9 atoms in the primitive cell, and didn't keep that symmetry.", "Against the structure on which the magnetic orders were first compared, the lowest one's relaxation shifts atoms by up to 0.11 Å.", "The electrons with a U may settle in several states, and this is the lowest that a search found in this cell.", "A U works against bonds between atoms of Mo or W, and favours moments in their place: in our tests with r²SCAN, it removed the pairs of MoO₂'s measured structure, and took the real La₂Mo₂O₇ from 9 to 67 meV per atom above the hull. Here such atoms have moments and lie near enough to bond, so those moments, the structure and any gap may be false, and the crystal may seem more stable than it is."]}, "run_times": {"this_property": ["Our DFT code, r²SCAN+U single point with density of states (36 atoms, 48 k-points, 384-point k-mesh for the density of states, spin-polarised): 4.6 min on 16 vCPUs (AMD EPYC)."]}}